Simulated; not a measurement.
{"formula": "CaPdZnGe2", "space_group": "I-4m2", "property": "electric field gradients and quadrupole couplings", "method": {"name": "r²SCAN", "program": "dft", "known_error": "In our tests on 74 crystals, 83 quadrupole couplings of various elements lay typically 10% from the measured ones, and within 25% four times in five, though small ones can be far off."}, "notes": ["The gradients are for atoms at rest. Vzz is the tensor's principal value of largest size. A coupling is the size of eQVzz/h, for the isotope's tabulated quadrupole moment Q (Stone, IAEA, INDC(NDS)-0833, 2021)."], "caution": "Some of these results are doubtful; see the notes after them.", "values": {"sites": {"Ca": {"Vzz_1e21_V_per_m2": 0.36, "asymmetry": 0.0, "isotope": "43Ca", "quadrupole_coupling_size_MHz": 0.355, "highest_NQR_line_MHz": 0.076}, "Pd": {"Vzz_1e21_V_per_m2": null}, "Zn": {"Vzz_1e21_V_per_m2": -0.74, "asymmetry": 0.0, "Vzz_axis": "along c", "isotope": "67Zn", "quadrupole_coupling_size_MHz": 2.17, "highest_NQR_line_MHz": 0.651}, "Ge": {"Vzz_1e21_V_per_m2": 3.67, "asymmetry": 0.26, "isotope": "73Ge", "quadrupole_coupling_size_MHz": 17.4, "highest_NQR_line_MHz": 2.88}}}, "structure": {"cell": {"a": 4.174, "c": 10.668}, "sites": [["Ca", "2a", 0, 0, 0], ["Pd", "2c", 0, 0.5, 0.25], ["Zn", "2d", 0, 0.5, 0.75], ["Ge", "4e", 0, 0, 0.3848]], "relaxed_in": "r²SCAN", "starting_structure": "a calculated one from the Alexandria database"}, "ground_state": {"method": "r²SCAN", "program": "dft", "energy_above_hull_meV_per_atom": 0, "magnetic_order": "none"}, "notes_on_the_results": {"notes": ["In 10²¹ V/m², Vzz comes out as −0.03 (asymmetry 0.00) at Pd. That isn't given as a value, since it changes much with the k-points.", "At Ca and Ge, a coarser mesh of k-points may change the gradient by up to a quarter, or by 0.04 × 10²¹ V/m² where it is small."]}, "run_times": {"this_property": ["r²SCAN single point with electric field gradients, 2 runs (5 atoms): 17 s (1,944 k-points) and 33 s (4,608 k-points) on 4 vCPUs (AMD EPYC)."]}}